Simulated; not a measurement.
{"film": "amorphous Ga–Zn oxide (Ga:Zn = 2:1)", "defect": "one H in an oxygen vacancy", "series": "Single H atoms in oxygen vacancies in amorphous Ga–Zn oxide (Ga:Zn = 2:1), from site to site", "method": "Plane-wave PAW DFT in our DFT code, at the one k-point (¼, ¼, ¼) and at the film's own fixed lattice. r²SCAN found the structures, with the middle of a smooth cutoff at 330 eV in the searches and then at 540 eV. HSE06, DD-PBE0 and HISS are single points at those structures, at 510 eV. DD-PBE0 has 1/ε∞ = 0.313 of exact exchange, by the film's calculated ε∞, and HISS is a double range-separated hybrid. An even number of electrons was relaxed without spin, and then tested for a lower magnetic state in r²SCAN, but in the hybrids only at saddles with a narrow gap. \"HSE06, relaxed\" is no single point, but has each structure converged again in HSE06. At each charge DFT relaxed starting structures about the site, and for a full shell that stayed there a learned potential proposed more. The lowest form at the site was taken, which needn't be the lowest in the cell. Where hops were searched, it then settled, step by step, into any lower minimum that it reaches with its electrons kept, either over less than 0.2 eV or, if that minimum is no hop away, by a way no higher than its lowest hop. Values are for the settled form unless they say otherwise. Only forms with the H on metal were searched, and a hydroxyl beside trapped electrons may lie lower. Further electrons count as the defect's if a metal within 4.2 Å of the H has a good share of them, so their trap may be a new bond beside it. Some starts at −1 moved metals or an O by 1 to 3 Å to make room for one, and how fast such a form arises is unknown. The learned potential followed up only the first round of those starts, and only where that gave a new or lower form. A formation energy has the Fermi level at the conduction edge, counts O from ½O₂ and H from ½H₂ at rest, and has Kumagai and Oba's correction for a charge's images. A level (q/q′) is the Fermi level at which those charges tie. Levels are counted from the same method's conduction edge in the perfect cell, with its atoms at rest, so a negative one is in the gap and a positive one in the band. That edge is at Γ, from a 2×2×2 mesh. Electrons that spread over more than a quarter of the atoms are the band's, and give no value. Atoms' shares and charges, lengths and harmonic wavenumbers are r²SCAN's. A free energy adds the ideal gas and three modes for each atom that comes or goes, and no other change in the film's vibrations or edges. To see whether the glass itself had relaxed, each full shell's form was undone, with any missing O put back in the best of up to 25 holes. A form one hop away wasn't, and may include such a gain. It's the end of one of the lowest few hops, and others may end lower. In, Ga and Zn count as bonded to O within 2.65, 2.35 and 2.5 Å, and to H within 2.45, 2.2 and 2.25. A bond to O is broken or made if it passes that by 0.15 Å on both sides. Coordinates are in Å from the O, the vacant site, the H or the middle of two H.", "film's_making": "The film is modelled by 8 cubic, periodic and stoichiometric cells of 168 atoms, with no surface and no hydrogen of their own. A learned potential cooled each from a melt, at 10 K/ps from 1,900 to 700 K, at no pressure. r²SCAN relaxed the cells to zero pressure, though a cube keeps a shear stress of about 1 GPa, and aged them: it put a vacancy (neutral, and +2) or a proton at each O, or a hydride beside each metal atom, relaxed, undid that and relaxed again, and kept any form that was over 0.04 eV lower with no O–O or metal–metal bond. A wider search can still find lower ones. A sputtered or ALD film isn't made so, and its structure may differ.", "known_errors": "At 34 sites r²SCAN's search was repeated with twice the effort and another seed. Of their 60 forms, 49 kept their energy within 0.05 eV. Seven came out lower, by up to 0.4 eV (about 30% of r²SCAN's gap), and four higher, by up to 0.75. Forms in five compositions were relaxed again in cells eight times as large, in r²SCAN at the lower cutoff and with no new search. Some bare vacancies then gave their electrons to the band, and fell by 0.4 to 1.5 eV (30% of r²SCAN's gap or more), so the small cell can hold forms that a film wouldn't. They were all three neutral ones whose filled level lay within 0.3 eV of the conduction edge, three of 13 from there to 0.7, and seven of nine at +1 within 0.6, but none of 13 deeper forms. With electrons kept at the defect, 39 levels moved by 0.05 eV (root mean square; 4% of that gap), and 81 formation energies by 0.06, but 20 others, in which more than five atoms move over 0.5 Å, by 0.18 (15%). At the same structures, 16 r²SCAN levels differed in VASP by 0.04 eV, and 40 formation energies by 0.07 (root mean squares; 3 and 5% of the gap). From each method's conduction edge, 29 levels lay on average 0.57 eV higher in r²SCAN than in the RPA with G₀W₀'s edge, and 0.40 higher in HSE06 (19 and 14% of G₀W₀'s gap). DD-PBE0's and HISS's differed from the RPA's by 2 and 5% of it (root mean squares), though their gaps are 17% wider. Those tests were made before starts that rearrange the film were added at −1. With about twice the starts, that form's energy then stayed within 0.05 eV at 11 of 16 sites, fell at two, by up to 0.7 eV (about half of r²SCAN's gap), and rose at three, by up to 0.5. In cells eight times as large, 20 forms with two electrons trapped beside one H were relaxed again too. Five of the nine whose filled level lay over r²SCAN's conduction edge or within 0.3 eV of it gave them to the band, but none of 11 deeper ones. With their electrons kept, their levels moved by 0.05 eV (root mean square; 3% of r²SCAN's gap). ", "lab_check": "We found no measured thermodynamic level or formation energy of this defect in an amorphous film, so those and their trends with composition are unchecked. In crystalline ZnO, r²SCAN makes H on an O site a shallow donor, as is observed. Five of hydrogen's harmonic wavenumbers in crystalline ZnO and In₂O₃ were 5.3% from measured ones in r²SCAN (root mean square, with the stretches' anharmonicity taken out), which just misses our bar of 5%. This defect's two were 8% low and 5% high. HSE06's gap of amorphous InGaZnO₄ is 21% under measured ones, and DD-PBE0's and HISS's are 8 to 9% over.", "cell": {"atoms": "Ga48 Zn24 O96", "side_Å": 12.84, "film's_density_g/cm³": 5.08}, "site": "cell 6, site 112 (Ga3), an O that was chosen at random, apart from its cell's others", "that_O_in_the_perfect_film": {"its_metals_(and_how_many_O_each_has)": "Ga at 1.85 Å (4 O), Ga at 1.90 Å (5 O), Ga at 1.90 Å (4 O)", "Bader_charge_e": -1.32, "electron's_potential_energy_over_the_mean_at_O_eV": -0.21, "atoms_within_3.5_Å_xyz": "O 0.00 0.00 0.00; Ga -1.83 -0.09 -0.21; Ga 1.27 1.04 -0.96; Ga 0.87 0.24 1.67; O 2.27 1.14 0.84; O -0.59 -2.65 0.46; O 0.43 2.78 -0.16; O -2.63 0.71 1.21; O 2.52 -0.20 -1.65; O 0.58 -1.19 2.73; O -0.07 1.55 2.62; O 0.64 1.63 -2.61; O -2.50 0.91 -1.74; O -2.71 -1.61 -0.83; O -0.71 -1.00 -3.11; Ga 0.81 -3.30 -0.43"}, "cell's_gap_eV": {"r²SCAN": 2.04, "HSE06": 3.28, "DD-PBE0": 4.63, "HISS": 4.24, "HSE06, relaxed": 3.31}, "calculated_static_permittivity_in_the_correction": 10.4, "charges": [{"charge": "+1", "starting_structures": "28", "hydrogen_is": "H on metal", "hydrogen": [{"nearest_O_Å": 2.658, "its_metals": "Ga at 1.56 Å (3 O)", "Bader_charge_e": -0.38}], "from_the_chosen_site_Å": 0.25, "film's_change": {"furthest_move": "Ga by 1.37 Å", "move_over_0.5_Å": "3 Ga", "bonds_broken": "1 Ga–O", "bonds_made": "3 Ga–O"}, "atoms_within_3.5_Å_xyz": "H 0.00 0.00 0.00; Ga 0.57 0.30 1.42; Ga 1.70 1.52 -1.06; O 2.18 1.24 0.88; O -0.92 -2.51 0.39; O 0.32 -1.09 2.61; O 0.37 2.89 -0.04; O 2.52 -0.07 -1.58; O -0.29 1.57 2.55; O -2.75 0.80 1.20; O 0.57 1.73 -2.53; O -0.84 -0.96 -3.00; Ga 0.49 -3.26 -0.41; Ga -3.45 -0.12 -0.15; Ga 3.17 -1.35 -0.44", "H's_wavenumbers_cm⁻¹": [1928, 729, 580], "formation_energy_eV": {"r²SCAN": 3.98, "HSE06": 4.14, "DD-PBE0": 4.76, "HISS": 4.77, "HSE06, relaxed": 4.17}, "of_which_the_images'_correction_in_r²SCAN_eV": 0.14, "a_lower_form_one_hop_away": {"hop": "from H on metal to a hydroxyl", "barrier_in_r²SCAN_eV": 1.34, "formation_energy_eV": {"r²SCAN": 3.92, "HSE06": 3.98, "DD-PBE0": 4.64, "HISS": 4.74, "HSE06, relaxed": 3.99}}, "to_add_for_a_free_energy_eV": {"for its H, against 0.05 bar of H₂": {"100 °C": 0.31}, "note": "Those two gases can't be in equilibrium together. In H₂, water sets a far lower potential for O, which wasn't calculated."}}, {"charge": "0", "starting_structures": "11, of which 9 gave electrons to the conduction band", "hydrogen_is": "H on metal", "hydrogen": [{"nearest_O_Å": 2.524, "its_metals": "Ga at 1.66 Å (3 O), Ga at 1.79 Å (3 O)", "Bader_charge_e": -0.43}], "trapped_electrons": {"of_the_highest_filled_level": "Ga with 3 O has 23% (and gains 0.46 e), Ga with 3 O has 10% (and gains 0.31 e), Ga with 3 O has 5% (and gains 0.16 e)", "closest_of_those_metals": "Ga–Ga at 2.75 Å, against 3.38 in the perfect film"}, "from_the_chosen_site_Å": 0.48, "film's_change": {"furthest_move": "Ga by 1.50 Å", "move_over_0.5_Å": "2 Ga", "bonds_broken": "4 Ga–O", "bonds_made": "2 Ga–O"}, "trapped_electrons'_Kohn–Sham_level_eV": {"r²SCAN": -0.44, "HSE06": -1.07, "DD-PBE0": -2.23, "HISS": -1.67, "HSE06, relaxed": -1.1}, "formation_energy_eV": {"r²SCAN": 5.21, "HSE06": 5.13, "DD-PBE0": 5.24, "HISS": 5.45, "HSE06, relaxed": 5.12}}, {"charge": "−1", "starting_structures": "52, of which 15 gave electrons to the conduction band, 5 trapped their charge elsewhere in the film and 2 went to another place or bonding", "hydrogen_is": "H on metal", "hydrogen": [{"nearest_O_Å": 2.599, "its_metals": "Ga at 1.56 Å (3 O)", "Bader_charge_e": -0.43}], "trapped_electrons": {"of_the_highest_filled_level": "Ga with 3 O has 20% (and gains 0.69 e), Ga with 3 O has 16% (and gains 0.52 e)", "closest_of_those_metals": "Ga–Ga at 2.43 Å, against 3.31 in the perfect film"}, "from_the_chosen_site_Å": 1.51, "film's_change": {"furthest_move": "Ga by 0.99 Å", "move_over_0.5_Å": "3 Ga and 3 O", "bonds_broken": "3 Ga–O and 2 Zn–O", "bonds_made": "3 Ga–O and 1 Zn–O"}, "atoms_within_3.5_Å_xyz": "H 0.00 0.00 0.00; Ga 0.02 -1.56 -0.03; Ga -0.41 1.52 1.70; O 2.07 0.91 -1.28; O 1.83 -1.86 -0.21; Ga 2.69 -0.24 0.03; O -1.18 -2.22 1.22; O 1.19 2.31 1.06; Ga -2.52 1.21 0.52; O -1.45 0.22 -2.52; Ga 1.32 2.51 -0.79; O -0.30 0.10 2.94; O -1.08 -2.47 -1.26; O -3.18 -0.46 -0.05; O 2.85 0.03 1.85; O -0.03 2.82 -1.99; Zn -1.03 -1.54 -2.95; Ga -2.67 -2.25 -0.04", "H's_wavenumbers_cm⁻¹": [1938, 774, 563], "trapped_electrons'_Kohn–Sham_level_eV": {"r²SCAN": -1.27, "HSE06": -2.07, "DD-PBE0": -3.27, "HISS": -2.76, "HSE06, relaxed": -2.07}, "formation_energy_eV": {"r²SCAN": 4.73, "HSE06": 4.39, "DD-PBE0": 3.93, "HISS": 4.32, "HSE06, relaxed": 4.36}, "of_which_the_images'_correction_in_r²SCAN_eV": 0.11, "to_add_for_a_free_energy_eV": {"note": "Those two gases can't be in equilibrium together. In H₂, water sets a far lower potential for O, which wasn't calculated."}}], "level_(+1/−1)_from_the_conduction_edge_eV": {"r²SCAN": 0.37, "HSE06": 0.12, "DD-PBE0": -0.41, "HISS": -0.23, "HSE06, relaxed": 0.1}, "that_level_with_the_lower_forms_one_hop_away_eV": {"r²SCAN": 0.4, "HSE06": 0.21, "DD-PBE0": -0.35, "HISS": -0.21, "HSE06, relaxed": 0.19}, "stable_charge_at_the_conduction_edge,_before_any_hop": {"r²SCAN": "+1", "HSE06": "+1", "DD-PBE0": "−1", "HISS": "−1", "HSE06, relaxed": "+1"}, "those_methods_agree_on_it": false, "formation_energy_of_this_site's_vacancy_with_no_H,_before_any_settling_elsewhere,_by_charge_eV": {"+2": {"r²SCAN": 4.54, "HSE06": 4.91, "DD-PBE0": 6.09, "HISS": 5.94, "HSE06, relaxed": 4.94}, "0": {"r²SCAN": 3.52, "HSE06": 3.38, "DD-PBE0": 3.52, "HISS": 3.75, "HSE06, relaxed": 3.38}}, "energy_of_filling_it_from_H₂,_for_each_H,_with_electrons_at_the_conduction_edge_eV": {"from charge 0 to +1": {"r²SCAN": 0.46, "HSE06": 0.76, "DD-PBE0": 1.24, "HISS": 1.02, "HSE06, relaxed": 0.78}, "from charge +2 to +1": {"r²SCAN": -0.56, "HSE06": -0.76, "DD-PBE0": -1.33, "HISS": -1.17, "HSE06, relaxed": -0.78}}, "notes": ["At charge 0, in r²SCAN, the highest filled level lies over the conduction edge or within 0.6 eV of it, so in a larger cell the band may take its electrons.", "At charge −1, a start whose charge was trapped further off, and so doesn't count as this defect's, lay 0.1 eV lower in the search."], "note_on_the_runs": "A run of rough relaxations has up to four, with the time of all and the steps of the longest.", "run_times": ["rough r²SCAN relaxations of a search, in our DFT code, 49 runs (168 atoms): 83 to 1,083 s each on 4 vCPUs (AMD EPYC, Intel Xeon).", "relaxations with a learned potential, and not DFT, 2 runs (168 atoms): 6 to 7 s each on one shared H100.", "r²SCAN relaxation and single point, in our DFT code, 4 runs (168 atoms): 151 to 371 s each on 8 vCPUs (AMD EPYC).", "single points in HSE06, DD-PBE0, HISS, with the search for lower states, in our DFT code, 4 runs (168 atoms): 39 to 135 s each on one H100.", "HSE06 relaxation and single point, in our DFT code, 4 runs (168 atoms): 20 to 69 s each on one H100.", "r²SCAN force constants by finite differences, in our DFT code, 3 runs (168 atoms): 173 to 378 s each on 8 vCPUs (AMD EPYC, Intel Xeon).", "the molecule O₂ in each method, in our DFT code (2 atoms): 43 s on one H200.", "the molecule H₂ in each method, in our DFT code (2 atoms): 56 s on one H200.", "single points in r²SCAN, HSE06, DD-PBE0, HISS, with the search for lower states, in our DFT code (168 atoms): 120 s on one H100.", "single points in HSE06, with the search for lower states, in our DFT code (168 atoms): 36 s on one H100."]}